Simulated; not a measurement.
{"formula": "Ti2O3", "space_group": "R-3c", "property": "relaxed structure and ground state", "method": {"name": "rVV10", "program": "VASP 6.6.1", "in_general": "The crystal is relaxed with density functional theory in VASP, a plane-wave PAW code, using rVV10, a nonlocal van der Waals functional, with spin. DFT starts from a learned potential's guess (PET-MAD or PET-OMat) where that lies near the starting structure, and from the starting structure too where the guess goes far. A few collinear magnetic orders are tried wherever a moment survives, and the relaxation keeps the starting symmetry unless such an order lowers it. All this is at 0 K, for perfectly ordered crystals, without zero-point energy, spin–orbit coupling or a Hubbard U. VASP gives the energies, forces and stresses, and our own optimiser moves the atoms and the cell, with the stress corrected for the finite cutoff."}, "structure": {"cell": {"a": 5.129, "c": 14.022}, "sites": [["Ti", "12c", 0, 0, 0.1539], ["O", "18e", 0.3128, 0, 0.25]], "relaxed_in": "rVV10", "starting_structure": "a measured one from the Crystallography Open Database", "before_relaxation": {"space_group": "R-3c", "cell": {"a": 5.149, "c": 13.642}, "sites": [["Ti", "12c", 0, 0, 0.155], ["O", "18e", 0.317, 0, 0.25]]}}, "values": {"volume_Å3_per_atom": 10.65, "density_g_per_cm3": 4.48, "formation_energy_eV_per_atom": -3.097, "band_gap_eV": 0.0, "magnetic_order": "none"}, "measured": ["Measured at an unlisted temperature: a = 5.149 Å and c = 13.642 Å (Zeitschrift für Kristallographie 117, 235, 1962; COD 9008082). The relaxed volume is 2.0% larger. In the measured cell, the relaxed fractional coordinates put every atom within 0.03 Å of its measured place."], "notes_on_the_results": {"notes": ["Relaxed Ti₂O₃: space group R-3c, 10 atoms in the primitive cell, 10.65 Å³ per atom, 4.48 g/cm³", "Neighbours: Ti has 6 O (3 at 2.02 and 3 at 2.10 Å) [TiO₆ octahedron, angles 83 to 98°]. O has 4 Ti (2 at 2.02 and 2 at 2.10 Å). The shortest Ti–Ti distance is 2.70 Å.", "Formation energy: −3.097 eV per atom, from hcp Ti (space group P6_3/mmc) and O₂ molecules.", "Magnetism: no moments. No lower state came from starting with parallel or opposed spins.", "Band gap (rVV10): none, so it is a metal. The density of states at the Fermi level, averaged over about 0.1 eV, is 0.43 per eV per atom."]}, "run_times": {"this_calculation": ["VASP, rVV10 single point, 8 runs (10 atoms): from 42 s (5×5×5 k-mesh, light settings) to 1.7 min (448 k-points) on 16 vCPUs, summing to 7.8 min.", "VASP, rVV10 single point, 2 runs (20 atoms, 64 k-points, spin-polarised, light settings): 2.2 to 4.2 min each on 32 vCPUs.", "The learned potential PET-OMat, finite-difference Hessian to precondition DFT's relaxation (10 atoms): 12 s on 4 vCPUs (AMD EPYC).", "VASP, rVV10 relaxation (10 atoms, 6×6×6 k-mesh, 5 steps): 3.5 min on 16 vCPUs (Intel Xeon).", "VASP, rVV10 single point with band energies (10 atoms, 432 k-points, bands at 116 k-points): 2.5 min on 16 vCPUs (AMD EPYC).", "Together these used 7.1 vCPU-hours."]}}